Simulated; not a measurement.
{"formula": "SnSe2", "space_group": "P-3m1", "property": "relaxed structure and ground state", "method": {"name": "r²SCAN+D3", "program": "dft", "in_general": "The crystal is relaxed with density functional theory in a plane-wave PAW code, using r²SCAN+D3, with spin. That is r²SCAN, a meta-GGA functional, with the D3(BJ) correction for dispersion forces. DFT starts from a learned potential's guess (PET-MAD or PET-OMat) where that lies near the starting structure, and from the starting structure too where the guess goes far. A few collinear magnetic orders are tried wherever a moment survives, and the relaxation keeps the starting symmetry unless such an order lowers it. All this is at 0 K, for perfectly ordered crystals, without zero-point energy, spin–orbit coupling or a Hubbard U. D3 adds an attraction between pairs of atoms, whose strength goes by their elements and their numbers of neighbours. It is used with Becke–Johnson damping and without its three-body term. D4 has one, but its pair terms differ too, since they depend on charges and have other fitted numbers. In the binding between layers, chains or molecules, that difference outweighed the triples in about half of 38 crystals that we compared. For some elements the pairs' strength can change abruptly with the number of neighbours, which put steps of up to 75 meV per atom in the energies of their measured crystals as we scaled the cells. Such steps turned up with Cr, Mn, Fe, Co, Ni, Ge, Mo, Tc, Ru, Pd, In, Sn, W, Re, Tl and Pb, though seldom with some of them."}, "notes": ["The dispersion term of r²SCAN+D3 can change abruptly with an atom's number of neighbours. As we scaled measured crystals' cells, this put steps of up to 6 meV per atom in the energies of some with Sn. We didn't check this crystal or its elements' references for such a step. One could make its cell and energy wrong."], "values": {"volume_Å3_per_atom": 26.29, "density_g_per_cm3": 5.82, "formation_energy_eV_per_atom": -0.443, "band_gap_eV": 0.93, "least_direct_gap_eV": 1.47, "magnetic_order": "none"}, "structure": {"cell": {"a": 3.824, "c": 6.227}, "sites": [["Sn", "1a", 0, 0, 0], ["Se", "2d", "1/3", "2/3", 0.2527]], "relaxed_in": "r²SCAN+D3", "starting_structure": "a measured one from the Crystallography Open Database", "before_relaxation": {"space_group": "P-3m1", "cell": {"a": 3.811, "c": 6.136}, "sites": [["Sn", "1a", 0, 0, 0], ["Se", "2d", "1/3", "2/3", 0.249]]}}, "measured": ["Measured at an unlisted temperature: a = 3.811 Å and c = 6.136 Å (Liu and Chang, Journal of Alloys and Compounds, 1992; COD 1548807). The relaxed volume is 2.2% larger. In the measured cell, the relaxed fractional coordinates put every atom within 0.03 Å of its measured place."], "notes_on_the_results": {"notes": ["Relaxed SnSe₂: space group P-3m1, 3 atoms in the primitive cell, 26.29 Å³ per atom, 5.82 g/cm³", "Neighbours: Sn has 6 Se at 2.71 Å [SnSe₆ octahedron]. Se has 3 Sn at 2.71 Å. The shortest Sn–Sn distance is 3.82 Å.", "The strongest bonds, judged by their lengths, form layers, and the shortest contact between those is Se–Se at 3.79 Å.", "Formation energy: −0.443 eV per atom, from grey Sn (space group Fd-3m) and trigonal Se (space group P3_121).", "Magnetism: no moments survive from a start with parallel spins.", "Band gap (r²SCAN+D3): 0.93 eV, indirect, from a point near k = (0.08, 0.08, 0) to a point near k = (0, 0.47, 0.35). The least direct gap is 1.47 eV, at a point near k = (0, 0.44, 0.3). Here k is in the reciprocal axes of the conventional cell."]}, "run_times": {"this_calculation": ["r²SCAN+D3 single point (3 atoms, 144 k-points, spin-polarised): 4 s on 4 vCPUs (AMD EPYC).", "r²SCAN+D3 relaxation, 2 runs (3 atoms): 6 s (144 k-points, 7 steps) and 6 s (576 k-points, 4 steps) on 4 vCPUs (AMD EPYC).", "r²SCAN+D3 single point with band energies, 3 runs (3 atoms, 320 k-points): from 4 s (bands at 36 k-points) to 7 s (bands at 192 k-points) on 4 vCPUs (AMD EPYC), summing to 16 s.", "s-dftd3, D3 dispersion energies at several volumes (3 atoms): 1 s on 4 vCPUs (Intel Xeon).", "Together these used 2.2 vCPU-minutes."]}}